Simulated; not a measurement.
{"fragment": "BHF", "formula": "BHF", "face": "Mo(111)", "about": "Part of a network of reactions for the thermal atomic layer deposition of Mo on itself. The slab was cut from the crystal at rev-vdW-DF2's lattice (a = 3.149 Å), and is 9.7 Å thick, with its lowest 50% of atoms held. In rev-vdW-DF2 its surface energy is 8% above that of the lowest face that was tried, (110). In rev-vdW-DF2's tests of this slab with Cl, CO and an adatom, a finer k-mesh than the energies' moved an energy of adsorption by up to 0.03 eV (1.5%), a wider cell (where the site was the same) by 0.010 eV (0.6%), and more held layers by 0.06 eV (3.7%), where the percentages are of those energies' mean size.", "method": "Plane-wave PAW DFT. rev-vdW-DF2 made the structures and vibrations, from starts that learned potentials proposed, and r²SCAN+rVV10, optB88-vdW and RPBE are single points on those structures. optB88-vdW is close kin to rev-vdW-DF2, so their agreement shows little, and RPBE has no dispersion, so it binds large fragments too weakly. A star marks what is adsorbed. Each fragment is alone in its cell on a clean face, where a film that grows is crowded and rough. Energies are electronic, with no zero-point energy unless they say so. The slab is Mo84, with its lowest 42 atoms held, in a cell of 1.20 nm² by 25 Å, with a dipole correction. Its k-mesh is 2×2 shifted for structures and 3×3 shifted for energies, which are extrapolated from a Gaussian smearing of 0.2 eV. Each energy had a search for lower electronic states. rev-vdW-DF2's also tested for a magnet, and the other methods have spin only where it found one. Free molecules and solids were relaxed in rev-vdW-DF2 too, in cells and meshes of their own, and each method has one cutoff for them and the slab. Atoms count as bonded within 1.22 times the sum of their covalent radii plus 0.1 Å, and hollows of different stacking aren't told apart. Wavenumbers are with the slab held still, so by the reduced mass the stretch of a bond to one of its atoms is too low, by up to about half where that atom is much the lighter.", "search": "The learned potential PET-MAD relaxed 40 starts, which were made by docking it at random sites. It then tried 16 changes to the lowest. Another learned potential relaxed 96 more starts. DFT relaxed 1 of the proposed structures.", "known_errors": ["Against 9 binding energies of H, O and small molecules on Ru, Rh and Ir, derived from measurements, the mean absolute error was 0.33 eV (29% of the mean size) in rev-vdW-DF2, 0.49 (43%) in r²SCAN+rVV10, 0.33 (29%) in optB88-vdW and 0.29 (25%) in RPBE. In rev-vdW-DF2, all of them were too strong. RPBE's error is mostly that of NH₃ and two alkanes, which it binds too weakly or not at all. In rev-vdW-DF2, 7 differences between them of over 0.2 eV (0.61 on average) were 25% off, and 100% had the right sign. So rev-vdW-DF2 missed our pass mark (0.2 eV and 25%, with differences under 50% off and 85% right in sign). Trends between faces are barely tested. No measured case had a halogen, a precursor or a large ligand, or was on Mo or a compound.", "A random 75 early fragments were searched again, about three times as hard and from another seed. In rev-vdW-DF2 that found a state over 0.1 eV lower (3% of a mean formation energy) in 6 of them, by at most 0.8 eV. The larger ones among them had had about 50 to 65 starts on PET-MAD, where later ones have 112."], "first_starts_that_became_something_else_on_PET-MAD": {"BF* + H*": 1}, "formation_energy_eV": {"reaction": "BH3(g) + HF(g) → BHF* + 1.5 H2(g)", "rev-vdW-DF2": -2.96, "r²SCAN+rVV10": -3.21, "optB88-vdW": -2.84, "RPBE": -2.37, "range": "0.84 eV, 30% of their mean size (0.37 eV without RPBE)", "signs": "agree"}, "in_rev-vdW-DF2": {"bonded": "B to 4 Mo; H to 1 Mo; F to 1 Mo", "bonds_to_the_slab_Å": {"B1–Mo(s)": [2.28, 2.3, 2.58, 2.67], "H2–Mo(s)": [1.87], "F3–Mo(s)": [2.43]}, "own_bonds_Å": {"B1–H2": 1.32, "B1–F3": 1.44}, "bader_charge_e": -0.8, "bader_charges_e": {"B1": 0.61, "H2": -0.54, "F3": -0.86}, "work_function_eV": {"clean": 4.27, "with_it": 4.37}, "d_band_centre_of_the_bonded_atoms_when_clean_eV": -0.17, "largest_move_of_a_slab_atom_Å": 0.05, "wavenumbers_cm-1": "94 168 199 271 421 441 864 1552 1713", "structure_Å": "B1 0.00 0.00 0.75; H2 -0.02 1.07 1.52; F3 -0.03 -1.03 1.76; Mo(s) 0.42 -0.30 -1.47; Mo(s) -2.13 0.18 -0.71; Mo(s) -0.44 2.14 0.05; Mo(s) -1.25 -2.25 0.04"}, "run_times": ["a search for a fragment's poses with the learned potential PET-MAD (87 atoms): 168 s on 16 vCPUs (Intel Xeon).", "relaxations with a learned potential, and not DFT (87 atoms): 15 s on one shared H100.", "rev-vdW-DF2 relaxation of a slab, 2 runs (84 to 87 atoms): 71 to 425 s each on 16 vCPUs (Intel Xeon).", "rev-vdW-DF2 single point on a slab, with a search for lower electronic states, 3 runs (84 to 87 atoms): 55 to 929 s each on 16 vCPUs (AMD EPYC, Intel Xeon).", "r²SCAN+rVV10 single point on a slab, with a search for lower electronic states, 2 runs (84 to 87 atoms): 183 to 219 s each on 16 vCPUs (AMD EPYC).", "optB88-vdW single point on a slab, with a search for lower electronic states, 2 runs (84 to 87 atoms): 66 to 81 s each on 16 vCPUs (AMD EPYC, Intel Xeon).", "RPBE single point on a slab, with a search for lower electronic states, 2 runs (84 to 87 atoms): 168 to 215 s each on 16 vCPUs (Intel Xeon).", "rev-vdW-DF2 force constants of an adsorbate by finite differences in the DFT code (87 atoms): 620 s on 16 vCPUs (Intel Xeon)."]}